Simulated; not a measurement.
{"subject": "A step of wet etching: the Si–C bond of Si(OH)₃–CH₂SiH₃, attacked in water by HF, with 2 further water molecules", "context": "The cluster is a free molecule that stands for one site of SiC or SiCO, with no lattice to hold it. The etchant is met in dilute HF. Clusters and etchants are crossed systematically, so this needn't be a workable etch, and one step's rate isn't a film's etch rate.", "cluster_smiles": "O[Si:1](O)(O)[CH2:2][SiH3]", "etchant_smiles": "[FH:3]", "numbered_atoms": "1 is the centre, 2 leaves it, and 3 or an atom like it attacks. Protons on N, O, S and halogens are free to move, so the names are of the starting forms.", "total_charge": 0, "method": {"search": "A learned potential (OrbMol-v2), with a correction for the solvent that we fitted to DFT, searched at random for the complexes, intermediates and saddles, with protons passing directly or by way of the other molecules. It kept only paths on which the named etchant breaks the named bond, though a water may bind the centre too, and which leave the cluster's other bonds whole. So an attack by another of the molecules, on another bond or on a capping group may be faster. Most of that search ran on a quicker network that we taught to copy the potential, which then refined the lowest. All structures are closed shells, so no path by way of radicals, or of the solid's own electrons and holes, was searched.", "structures_and_vibrations": "B3LYP-D4 in PySCF, in a C-PCM continuum of water with SMD's radii (but at least 2 Å for metals), then converged the lowest candidates, followed each saddle downhill to both its ends by relaxations in short steps, and gave the vibrations, by differences of its forces. Its basis is def2-SVP on H to F, and def2-TZVP on heavier atoms without the main groups' f functions, with diffuse functions on N, chalcogens and halogens. Every structure, vibration and energy here is from DFT or beyond. ", "energies": "Final energies are single points by PySCF, in the def2-TZVPD basis with density fitting, in SMD's continuum of water at 25 °C, with SMD18's radii for Br and I and at least 2 Å for each metal. Elements past Kr have def2's scalar-relativistic core potentials, and there is no other relativity, no spin–orbit coupling and no counterpoise correction. The second continuum is C-PCM, with 1.2 times the van der Waals radii (1.32 Å for H, and at least 2.4 Å for metals) and no surface tensions. The values in a vacuum are on the same structures. There most ions with two or more negative charges don't bind their last electrons, which only the basis holds in. CCSD(T) is a composite estimate of its basis limit in a vacuum, with ωB97M-V's solvation energy added: Hartree–Fock in quadruple zeta, MP2's correlation extrapolated from triple and quadruple zeta (both by PySCF), and Psi4's DLPNO-CCSD(T) less its local MP2 in triple zeta, with its normal cut-offs, but for a tight one on pairs and looser ones on triples. The bases are jun-cc-pV(n+d)Z for H, B to F and Al to Cl, cc-pwCVnZ for the d block, and aug-cc-pwCVnZ less its highest diffuse shell for the heavier p block, with core potentials from Cu on. The d block's outer cores and the heavier p block's d shells are correlated, and other cores are frozen. On 14 small reactions of ours, the local approximation was 0.014 eV (0.6% of their mean size) from canonical CCSD(T) on average, and at most 0.04 eV (3%), and bound every complex a little too weakly.", "charges_and_bond_orders": "Charges, Wiberg's bond orders (both in intrinsic atomic orbitals) and frontier levels are ωB97M-V's in SMD. Atoms are numbered by their lines in that point's own structure, and angles are in degrees.", "free_energies": "A free energy adds to each method's energy the zero-point and thermal terms of a rigid rotor and harmonic oscillator, with Grimme's free-rotor entropy for soft modes, at 1 mol/L. Each state is the lowest arrangement that was found for it, with no symmetry number or entropy of conformers, so values are for one bond. Changes of conformer and of hydrogen bonds, the moves of protons away from an intermediate's centre or within the reactants' and products' complexes, and a metal's uptake of water are all taken to be fast.", "barriers_and_rates": "The barrier is the largest rise in free energy along the path, from the separate reactants, their complex, or any intermediate that is reached before that rise's top. B3LYP-D4, with estimated thermal terms, judges which minima off the path are so reached. But where such a minimum seemed deep enough to raise the barrier, and its way in lay within about 30 kJ/mol of that top, ωB97M-V at 25 °C settles it for all methods. Every method's barrier is along the path that is lowest by ωB97M-V, which needn't be its own lowest. Rates are Eyring's, with no tunnelling or recrossing. The continuum is that of pure water at 25 °C at every temperature, which is a rough stand-in for a hot or concentrated bath, and its own entropy is counted in the energy. Bringing molecules together costs a gas's entropy here, so a barrier from the separate reactants probably grows too fast with temperature, by roughly 15 kJ/mol in 100 K, and these rates give no reliable activation energy."}, "known_errors": "These calculations missed their check against measurements, in every method. On 31 measured rates of molecules in water, ωB97M-V's barriers are 13 kJ/mol (17%) off on average, which is over a hundredfold in rate. It orders 49 of 53 clearly different pairs of molecules' rates rightly, but its differences are about as far off as the measured ones are large. Against 19 etch rates of Si, Ge and their compounds, each taken as one site's barrier, it's 27 kJ/mol (30%) off, and orders only 16 of 21 clear pairs rightly, so it doesn't predict selectivities. Its 22 activation energies are 30 kJ/mol (51%) too low on average. No molecule tested an oxidation, fluoride's attack on Si, or any bond of Si or Ge but Si–O, and nothing tested HfO₂, ZrO₂, a low-k film or any III–V compound but AlN. In our own tests, three new searches in place of the one, with an earlier and less thorough way of following them up, moved 102 barriers by 4 kJ/mol (6%) on average, 13 of them by over 10, and by at most 26. Converging and vibrating the structures again in a triple-zeta basis on every atom moved 21 smaller cases' barriers by 1.2 kJ/mol (1.4%) on average, and by at most 4. The forces leave out the grid's response. Adding it, on a finer grid, moved 34 structures' free energies by 0.3 kJ/mol on average (0.4% of a typical barrier), and by at most 3.", "separate_reactants": {"about": "The zero of every level is the cluster alone at 1 mol/L, and the etchant together with its waters at 1 mol/L, each in the continuum.", "cluster": {"centre": "Si2", "centre's_charge": 1.86, "centre's_neighbours": [{"atoms": "Si2–C5", "group": "CH₂(Si), which leaves", "length_ang": 1.842, "bond_order": 0.78, "charge": -1.14}, {"atoms": "Si2–O1", "group": "OH", "length_ang": 1.65, "bond_order": 0.75, "charge": -0.92, "hydrogen_bonds_accepted": 0, "angle_from_the_leaving_atom": 107}, {"atoms": "Si2–O3", "group": "OH", "length_ang": 1.645, "bond_order": 0.75, "charge": -0.92, "hydrogen_bonds_accepted": 0, "angle_from_the_leaving_atom": 108}, {"atoms": "Si2–O4", "group": "OH", "length_ang": 1.652, "bond_order": 0.75, "charge": -0.91, "hydrogen_bonds_accepted": 0, "angle_from_the_leaving_atom": 115}], "highest_filled_eV": -10.857, "lowest_empty_eV": 0.716}, "etchant_with_its_waters": {"molecules": "HF + 2 H₂O", "highest_filled_eV": -11.916}}, "mechanism": "dissociative: the bond breaks before the new group binds", "lowest_path_found": [{"point": "the reactants' complex", "molecules": "Si₂CH₈O₃ + HF + 2 H₂O", "free_energy_at_25_C_kJ_per_mol": {"ωB97M-V": 21.3, "PBE0-D3(BJ)": 17.5, "r²SCAN-D4": 12.7, "LC-ωPBE-D3(BJ)": 24.4, "CCSD(T)": 25.5, "ωB97M-V in C-PCM": 24.6}, "energy_without_thermal_terms_by_ωB97M-V_kJ_per_mol": -36.1, "centre": "Si2", "centre's_charge": 1.83, "centre's_neighbours": [{"atoms": "Si2–C5", "group": "CH₂(Si), which leaves", "length_ang": 1.841, "bond_order": 0.8, "charge": -1.13}, {"atoms": "Si2–O1", "group": "OH", "length_ang": 1.638, "bond_order": 0.78, "charge": -0.94, "hydrogen_bonds_accepted": 0, "angle_from_the_leaving_atom": 109}, {"atoms": "Si2–O3", "group": "OH", "length_ang": 1.672, "bond_order": 0.69, "charge": -0.88, "hydrogen_bonds_accepted": 1, "angle_from_the_leaving_atom": 113}, {"atoms": "Si2–O4", "group": "OH", "length_ang": 1.643, "bond_order": 0.76, "charge": -0.92, "hydrogen_bonds_accepted": 0, "angle_from_the_leaving_atom": 109}]}, {"point": "saddle 1", "what": "Between the two ends of its descents, Si2–C5 breaks, H11 moves from O3 to F7 and H21 moves from F7 to C5.", "unstable_mode_per_cm": "300i", "that_mode_mostly_changes": ["F7–H21", "C5–H21"], "free_energy_at_25_C_kJ_per_mol": {"ωB97M-V": 160.3, "PBE0-D3(BJ)": 153.3, "r²SCAN-D4": 139.8, "LC-ωPBE-D3(BJ)": 160.7, "CCSD(T)": 170.5, "ωB97M-V in C-PCM": 164.3}, "energy_without_thermal_terms_by_ωB97M-V_kJ_per_mol": 110.4, "centre": "Si2", "centre's_charge": 1.92, "centre's_neighbours": [{"atoms": "Si2–C5", "group": "CH₃(Si), which leaves", "length_ang": 1.964, "bond_order": 0.48, "charge": -1.1}, {"atoms": "Si2–O1", "group": "OH", "length_ang": 1.611, "bond_order": 0.82, "charge": -0.92, "hydrogen_bonds_accepted": 0, "angle_from_the_leaving_atom": 108}, {"atoms": "Si2–O3", "group": "OH", "length_ang": 1.631, "bond_order": 0.78, "charge": -0.91, "hydrogen_bonds_accepted": 0, "angle_from_the_leaving_atom": 108}, {"atoms": "Si2–O4", "group": "OH", "length_ang": 1.618, "bond_order": 0.81, "charge": -0.93, "hydrogen_bonds_accepted": 0, "angle_from_the_leaving_atom": 108}], "other_changing_bonds": [{"atoms": "C5–H21", "length_ang": 1.24, "bond_order": 0.56}, {"atoms": "F7–H11", "length_ang": 2.009, "bond_order": 0.04}, {"atoms": "F7–H21", "length_ang": 1.369, "bond_order": 0.22}], "other_imaginary_modes_counted_as_real_per_cm": ["82i"]}, {"point": "intermediate 1", "what": "an intermediate with the bond broken and nothing in its place", "molecules": "SiH₂O₃ + SiCH₆ + HF + 2 H₂O", "free_energy_at_25_C_kJ_per_mol": {"ωB97M-V": 123.3, "PBE0-D3(BJ)": 114.9, "r²SCAN-D4": 100.8, "LC-ωPBE-D3(BJ)": 129.5, "CCSD(T)": 130.2, "ωB97M-V in C-PCM": 127.1}, "energy_without_thermal_terms_by_ωB97M-V_kJ_per_mol": 75.7, "centre": "Si2", "centre's_charge": 1.89, "centre's_neighbours": [{"atoms": "Si2–C5", "group": "CH₃(Si), which leaves", "length_ang": 3.771, "bond_order": 0, "charge": -0.89}, {"atoms": "Si2–O1", "group": "OH", "length_ang": 1.596, "bond_order": 0.86, "charge": -0.92, "hydrogen_bonds_accepted": 0, "angle_from_the_leaving_atom": 81}, {"atoms": "Si2–O3", "group": "O", "length_ang": 1.559, "bond_order": 1.05, "charge": -1.01, "hydrogen_bonds_accepted": 1, "angle_from_the_leaving_atom": 140}, {"atoms": "Si2–O4", "group": "OH", "length_ang": 1.606, "bond_order": 0.82, "charge": -0.92, "hydrogen_bonds_accepted": 0, "angle_from_the_leaving_atom": 71}]}, {"point": "saddle 2", "what": "Between the two ends of its descents, Si2–F7 forms, H19 moves from O8 to O1 and H22 moves from F7 to O8.", "unstable_mode_per_cm": "112i", "that_mode_mostly_changes": ["Si2–F7"], "free_energy_at_25_C_kJ_per_mol": {"ωB97M-V": 143.1, "PBE0-D3(BJ)": 142.3, "r²SCAN-D4": 126.2, "LC-ωPBE-D3(BJ)": 153.6, "CCSD(T)": 151.4, "ωB97M-V in C-PCM": 148.8}, "energy_without_thermal_terms_by_ωB97M-V_kJ_per_mol": 95.2, "centre": "Si2", "centre's_charge": 1.85, "centre's_neighbours": [{"atoms": "Si2–C5", "group": "CH₃(Si), which leaves", "length_ang": 3.751, "bond_order": 0, "charge": -0.89}, {"atoms": "Si2–O1", "group": "O", "length_ang": 1.544, "bond_order": 1.16, "charge": -1.08, "hydrogen_bonds_accepted": 1, "angle_from_the_leaving_atom": 74}, {"atoms": "Si2–O3", "group": "OH", "length_ang": 1.6, "bond_order": 0.84, "charge": -0.92, "hydrogen_bonds_accepted": 0, "angle_from_the_leaving_atom": 77}, {"atoms": "Si2–O4", "group": "OH", "length_ang": 1.617, "bond_order": 0.79, "charge": -0.89, "hydrogen_bonds_accepted": 0, "angle_from_the_leaving_atom": 135}, {"atoms": "Si2–F7", "group": "FH", "length_ang": 2.703, "bond_order": 0.08, "charge": -0.56, "hydrogen_bonds_accepted": 0, "angle_from_the_leaving_atom": 139}], "other_changing_bonds": [{"atoms": "F7–H22", "length_ang": 1.014, "bond_order": 0.56}, {"atoms": "O8–H22", "length_ang": 1.421, "bond_order": 0.26}], "other_imaginary_modes_counted_as_real_per_cm": ["78i"]}, {"point": "the products' complex", "molecules": "SiH₃O₃F + SiCH₆ + 2 H₂O", "free_energy_at_25_C_kJ_per_mol": {"ωB97M-V": -84.9, "PBE0-D3(BJ)": -78.1, "r²SCAN-D4": -90.8, "LC-ωPBE-D3(BJ)": -74.9, "CCSD(T)": -86.5, "ωB97M-V in C-PCM": -82.9}, "energy_without_thermal_terms_by_ωB97M-V_kJ_per_mol": -138.6, "centre": "Si2", "centre's_charge": 2.0, "centre's_neighbours": [{"atoms": "Si2–C5", "group": "CH₃(Si), which leaves", "length_ang": 4.295, "bond_order": 0, "charge": -0.88}, {"atoms": "Si2–O1", "group": "OH", "length_ang": 1.616, "bond_order": 0.8, "charge": -0.94, "hydrogen_bonds_accepted": 0}, {"atoms": "Si2–O3", "group": "OH", "length_ang": 1.627, "bond_order": 0.76, "charge": -0.91, "hydrogen_bonds_accepted": 0}, {"atoms": "Si2–O4", "group": "OH", "length_ang": 1.618, "bond_order": 0.78, "charge": -0.93, "hydrogen_bonds_accepted": 0}, {"atoms": "Si2–F7", "group": "F", "length_ang": 1.616, "bond_order": 0.61, "charge": -0.59, "hydrogen_bonds_accepted": 0}]}], "barrier": {"at_25_C_kJ_per_mol": {"ωB97M-V": 160.3, "PBE0-D3(BJ)": 153.3, "r²SCAN-D4": 139.8, "LC-ωPBE-D3(BJ)": 160.7, "CCSD(T)": 170.5, "ωB97M-V in C-PCM": 164.3}, "range_over_the_methods_kJ_per_mol": 30.7, "that_range_as_percent_of_ωB97M-V's_barrier": 19, "by_ωB97M-V_it_runs": "from the separate reactants to saddle 1", "its_parts_by_ωB97M-V_kJ_per_mol": {"energy_in_a_vacuum": 86.7, "the_continuum": 23.7, "zero_point_energy": 1.3, "thermal_enthalpy": -0.8, "minus_T_times_entropy": 49.4}, "the_same_rise_by_the_structures'_B3LYP-D4_kJ_per_mol": 161.8}, "rates": [{"celsius": 25, "barrier_by_ωB97M-V_kJ_per_mol": 160.3, "log10_of_the_rate_per_second_with_1_mol_per_L_of_etchant": {"ωB97M-V": -15.3, "PBE0-D3(BJ)": -14.1, "r²SCAN-D4": -11.7, "LC-ωPBE-D3(BJ)": -15.4, "CCSD(T)": -17.1, "ωB97M-V in C-PCM": -16.0}, "log10_of_the_dilute_rate_constant_from_the_separate_reactants_by_ωB97M-V_L_per_mol_s": -15.3}, {"celsius": 80, "barrier_by_ωB97M-V_kJ_per_mol": 169.9, "log10_of_the_rate_per_second_with_1_mol_per_L_of_etchant": {"ωB97M-V": -12.3, "PBE0-D3(BJ)": -11.2, "r²SCAN-D4": -9.2, "LC-ωPBE-D3(BJ)": -12.3, "CCSD(T)": -13.8, "ωB97M-V in C-PCM": -12.9}}], "another_path": {"mechanism": "associative: the centre takes a new group, and the bond breaks afterwards", "points": ["the reactants' complex", {"point": "saddle 3", "what": "Between the two ends of its descents, Si2–F7 forms, H20 moves from O9 to O8 and H22 moves from F7 to O9.", "unstable_mode_per_cm": "456i", "that_mode_mostly_changes": ["O8–H20", "O9–H20"], "free_energy_at_25_C_kJ_per_mol": {"ωB97M-V": 71.2, "PBE0-D3(BJ)": 70.8, "r²SCAN-D4": 58.6, "LC-ωPBE-D3(BJ)": 74.5, "CCSD(T)": 81.7, "ωB97M-V in C-PCM": 84.8}, "energy_without_thermal_terms_by_ωB97M-V_kJ_per_mol": 6.7, "centre": "Si2", "centre's_charge": 1.81, "centre's_neighbours": [{"atoms": "Si2–C5", "group": "CH₂(Si), which leaves", "length_ang": 1.875, "bond_order": 0.73, "charge": -1.12}, {"atoms": "Si2–O1", "group": "OH", "length_ang": 1.685, "bond_order": 0.71, "charge": -0.92, "hydrogen_bonds_accepted": 0, "angle_from_the_leaving_atom": 123}, {"atoms": "Si2–O3", "group": "OH", "length_ang": 1.711, "bond_order": 0.65, "charge": -0.86, "hydrogen_bonds_accepted": 1, "angle_from_the_leaving_atom": 118}, {"atoms": "Si2–O4", "group": "OH", "length_ang": 1.738, "bond_order": 0.61, "charge": -0.96, "hydrogen_bonds_accepted": 0, "angle_from_the_leaving_atom": 95}, {"atoms": "Si2–F7", "group": "F", "length_ang": 1.871, "bond_order": 0.36, "charge": -0.63, "hydrogen_bonds_accepted": 1, "angle_from_the_leaving_atom": 88}], "other_changing_bonds": [{"atoms": "F7–H22", "length_ang": 1.515, "bond_order": 0.15}, {"atoms": "O8–H20", "length_ang": 1.244, "bond_order": 0.39}, {"atoms": "O9–H20", "length_ang": 1.178, "bond_order": 0.45}]}, {"point": "intermediate 2", "what": "an adduct", "molecules": "Si₂CH₈O₃F⁻ + H₃O⁺ + H₂O", "free_energy_at_25_C_kJ_per_mol": {"ωB97M-V": 64.8, "PBE0-D3(BJ)": 63.0, "r²SCAN-D4": 51.8, "LC-ωPBE-D3(BJ)": 67.1, "CCSD(T)": 73.8, "ωB97M-V in C-PCM": 72.4}, "energy_without_thermal_terms_by_ωB97M-V_kJ_per_mol": -4.5, "centre": "Si2", "centre's_charge": 1.83, "centre's_neighbours": [{"atoms": "Si2–C5", "group": "CH₂(Si), which leaves", "length_ang": 1.878, "bond_order": 0.73, "charge": -1.12}, {"atoms": "Si2–O1", "group": "OH", "length_ang": 1.726, "bond_order": 0.62, "charge": -0.83, "hydrogen_bonds_accepted": 1, "angle_from_the_leaving_atom": 119}, {"atoms": "Si2–O3", "group": "OH", "length_ang": 1.768, "bond_order": 0.54, "charge": -0.9, "hydrogen_bonds_accepted": 1, "angle_from_the_leaving_atom": 92}, {"atoms": "Si2–O4", "group": "OH", "length_ang": 1.69, "bond_order": 0.7, "charge": -0.92, "hydrogen_bonds_accepted": 0, "angle_from_the_leaving_atom": 123}, {"atoms": "Si2–F7", "group": "F", "length_ang": 1.77, "bond_order": 0.45, "charge": -0.68, "hydrogen_bonds_accepted": 0, "angle_from_the_leaving_atom": 92}]}, {"point": "saddle 4", "what": "Between the two ends of its descents, Si2–C5 breaks and H20 moves from O8 to C5.", "unstable_mode_per_cm": "1024i", "that_mode_mostly_changes": ["C5–H20", "O8–H20"], "free_energy_at_25_C_kJ_per_mol": {"ωB97M-V": 166.6, "PBE0-D3(BJ)": 163.9, "r²SCAN-D4": 148.4, "LC-ωPBE-D3(BJ)": 172.2, "CCSD(T)": 177.6, "ωB97M-V in C-PCM": 171.7}, "energy_without_thermal_terms_by_ωB97M-V_kJ_per_mol": 102.7, "centre": "Si2", "centre's_charge": 1.87, "centre's_neighbours": [{"atoms": "Si2–C5", "group": "CH₂(Si), which leaves", "length_ang": 2.098, "bond_order": 0.45, "charge": -1.13}, {"atoms": "Si2–O1", "group": "OH", "length_ang": 1.69, "bond_order": 0.67, "charge": -0.89, "hydrogen_bonds_accepted": 1, "angle_from_the_leaving_atom": 89}, {"atoms": "Si2–O3", "group": "OH", "length_ang": 1.674, "bond_order": 0.71, "charge": -0.92, "hydrogen_bonds_accepted": 0, "angle_from_the_leaving_atom": 87}, {"atoms": "Si2–O4", "group": "OH", "length_ang": 1.684, "bond_order": 0.68, "charge": -0.91, "hydrogen_bonds_accepted": 0, "angle_from_the_leaving_atom": 92}, {"atoms": "Si2–F7", "group": "F", "length_ang": 1.737, "bond_order": 0.49, "charge": -0.65, "hydrogen_bonds_accepted": 0, "angle_from_the_leaving_atom": 178}], "other_changing_bonds": [{"atoms": "C5–H20", "length_ang": 1.502, "bond_order": 0.31}, {"atoms": "O8–H20", "length_ang": 1.171, "bond_order": 0.48}]}, "the products' complex"], "barrier_at_25_C_kJ_per_mol": {"ωB97M-V": 166.6, "PBE0-D3(BJ)": 163.9, "r²SCAN-D4": 148.4, "LC-ωPBE-D3(BJ)": 172.2, "CCSD(T)": 177.6, "ωB97M-V in C-PCM": 171.7}}, "net_reaction": {"about": "That bond's reaction with the neutral reagent, between separate molecules in the continuum with no explicit water, each at 1 mol/L but for water, which is pure. Against eight measured equilibria, ωB97M-V's net reactions are 28 kJ/mol (109%) too favourable for the four in which HF replaces a borate's OH, and 6 (47%) off on average for the rest. Against the NBS tables (Wagman et al., J. Phys. Chem. Ref. Data 11, Suppl. 2, 1982), ωB97M-V in SMD hydrates a lone HF 14 kJ/mol (43%) too weakly, and a water 4 kJ/mol (16%) too strongly, which by itself makes the side with HF too high.", "smiles": "F + O[Si](O)(O)C[SiH3] >> C[SiH3] + O[Si](O)(O)F", "free_energy_at_25_C_kJ_per_mol": {"ωB97M-V": -129.9, "PBE0-D3(BJ)": -123.0, "r²SCAN-D4": -136.6, "LC-ωPBE-D3(BJ)": -122.5, "CCSD(T)": -131.2, "ωB97M-V in C-PCM": -133.5}, "energy_without_thermal_terms_by_ωB97M-V_kJ_per_mol": -122.9}, "other_saddles_or_held_points": {"about": "These are the structures' own B3LYP-D4 energies, with no thermal terms, above the reactants' complex. None is on the paths above.", "list": [{"between": ["the reactants' complex", "an adduct"], "is_a_saddle": true, "energy_kJ_per_mol": 64.8, "changing_bonds_ang": ["Si–F 2.04", "O–H 1.69", "F–H 1.40", "O–H 1.05"]}, {"between": ["the products' complex", "an adduct"], "is_a_saddle": true, "energy_kJ_per_mol": 169.6, "changing_bonds_ang": ["Si–C 2.04", "C–H 1.27", "O–H 1.42"]}]}, "starts_in_the_search": 9171, "series": ["Si–CH₂SiH₃, with OH or F on the centre, in which what changes is the number of F groups on the centre", "Si(OH)₃ bound to a bridging C, in which what changes is the group that leaves", "Si(OH)–CH₂SiH₃, with OH or CH₂SiH₃ on the centre, in which what changes is the number of CH₂SiH₃ groups on the centre", "Si(OH)₃ bound to SiH₃ through a bridge, in which what changes is the bridge", "Si(OH)₃–CH₂SiH₃ with each etchant"], "structures_ang": {"the separate cluster": ["O -1.089 -1.054 -1.231", "Si 0.405 -0.538 -0.759", "O 1.176 -1.625 0.206", "O 1.382 -0.367 -2.080", "C 0.154 1.007 0.211", "Si -0.851 0.900 1.792", "H -1.162 -1.797 -1.848", "H 1.518 -2.446 -0.178", "H 1.048 0.132 -2.840", "H -0.332 1.747 -0.449", "H 1.149 1.413 0.467", "H -0.219 -0.029 2.763", "H -0.950 2.239 2.430", "H -2.228 0.418 1.516"], "the reactants' complex": ["O -0.469 0.895 1.225", "Si -0.166 -0.478 0.385", "O -1.460 -0.807 -0.622", "O 1.109 -0.320 -0.638", "C 0.173 -1.846 1.569", "Si 1.656 -1.660 2.703", "F 0.501 1.683 -2.564", "O -1.457 0.406 -3.038", "O -0.549 3.097 -0.375", "H -1.553 -0.127 -2.203", "H -2.347 -0.831 -0.230", "H 1.070 0.371 -1.327", "H 0.297 -2.779 0.991", "H -0.722 -1.982 2.202", "H 1.510 -0.468 3.577", "H 1.795 -2.857 3.574", "H 2.910 -1.512 1.920", "H -0.127 2.758 -1.190", "H -1.319 -0.236 -3.754", "H -0.353 1.135 -2.836", "H -0.526 1.741 0.708", "H 0.027 3.818 -0.076"], "saddle 1": ["O -0.448 -1.525 -1.954", "Si -0.690 -0.894 -0.492", "O -1.203 -2.116 0.459", "O -1.656 0.401 -0.579", "C 1.050 -0.295 0.196", "Si 2.351 0.404 1.453", "F -0.412 -0.294 2.356", "O -0.071 0.065 -4.051", "O -2.064 1.633 1.752", "H -0.309 -0.922 -2.739", "H -1.191 -1.885 1.408", "H -1.887 0.915 0.248", "H 1.141 0.524 -0.537", "H 1.607 -1.198 -0.106", "H 3.585 0.601 0.663", "H 2.564 -0.595 2.518", "H 1.854 1.688 1.982", "H -2.946 1.489 2.127", "H 0.676 0.669 -3.907", "H -0.832 0.648 -4.198", "H 0.362 -0.262 1.227", "H -1.481 0.948 2.173"], "intermediate 1": ["O 0.575 -2.025 -0.872", "Si -0.579 -0.927 -0.771", "O -1.676 -0.892 -1.879", "O -0.896 -0.455 0.731", "C 2.319 1.116 0.511", "Si 1.081 1.689 -0.735", "F -3.656 0.374 -1.651", "O 2.287 -2.453 1.054", "O -3.100 0.965 0.948", "H 1.222 -2.183 -0.113", "H -2.755 -0.207 -1.779", "H -1.731 0.091 0.892", "H 2.897 1.985 0.867", "H 1.821 0.648 1.374", "H 0.370 0.445 -1.326", "H -0.034 2.502 -0.211", "H 1.657 2.265 -1.969", "H -3.473 0.830 0.046", "H 2.441 -1.641 1.564", "H 1.963 -3.097 1.706", "H 3.018 0.394 0.060", "H -3.751 0.576 1.553"], "saddle 2": ["O -0.087 -1.353 -0.104", "Si 0.775 -0.362 -0.916", "O 1.447 0.985 -0.374", "O 1.419 -0.668 -2.368", "C -2.185 1.596 0.297", "Si -2.093 0.926 -1.430", "F 2.932 -1.634 0.104", "O 1.349 -2.975 1.351", "O 0.926 1.844 2.055", "H -0.004 1.679 2.280", "H 1.243 1.298 0.559", "H 1.136 -1.465 -2.844", "H -1.537 2.480 0.403", "H -1.875 0.836 1.030", "H -0.653 0.584 -1.770", "H -2.447 1.926 -2.465", "H -2.847 -0.329 -1.641", "H -3.222 1.897 0.520", "H 0.625 -2.476 0.863", "H 1.293 -3.897 1.051", "H 1.433 1.375 2.737", "H 2.371 -2.268 0.661"], "the products' complex": ["O -0.907 1.722 -0.905", "Si -0.489 0.714 -2.096", "O 0.763 1.299 -2.956", "O -0.208 -0.805 -1.617", "C 1.215 0.164 1.807", "Si 2.609 -0.145 0.603", "F -1.669 0.690 -3.199", "O -1.518 -1.834 0.517", "O -2.408 0.738 1.059", "H -1.495 1.396 -0.163", "H 1.620 1.407 -2.516", "H -0.677 -1.196 -0.836", "H 1.258 1.195 2.193", "H 0.241 0.020 1.318", "H 2.573 -1.533 0.073", "H 2.543 0.790 -0.551", "H 3.930 0.055 1.259", "H -2.157 -2.531 0.299", "H -0.941 -2.217 1.198", "H -3.360 0.817 0.890", "H -2.205 -0.220 0.961", "H 1.282 -0.529 2.661"], "saddle 3": ["O 0.608 -2.531 0.067", "Si 0.572 -0.897 0.477", "O -0.198 -0.451 1.938", "O 2.163 -0.965 1.174", "C 1.000 0.462 -0.742", "Si 1.481 -0.162 -2.434", "F -1.162 -0.911 -0.225", "O -1.866 1.553 2.046", "O -2.678 1.095 -0.177", "H -0.219 -2.842 -0.329", "H -1.186 0.800 2.078", "H 2.360 -1.793 1.635", "H 0.148 1.148 -0.876", "H 1.848 1.050 -0.357", "H 0.380 -0.936 -3.067", "H 1.817 0.961 -3.354", "H 2.674 -1.048 -2.368", "H 0.444 -0.383 2.662", "H -1.365 2.383 2.113", "H -2.323 1.429 0.895", "H -2.402 1.762 -0.830", "H -2.096 0.278 -0.325"], "intermediate 2": ["O 1.706 -0.736 -0.545", "Si 0.312 0.177 -0.995", "O 0.461 1.157 0.468", "O 0.538 1.560 -1.939", "C -1.387 -0.446 -0.493", "Si -2.787 0.635 -1.088", "F 0.278 -0.784 -2.482", "O 2.267 -1.402 1.789", "O 0.573 0.084 2.838", "H 2.081 -1.126 0.781", "H 1.172 1.813 0.433", "H 0.568 1.364 -2.886", "H -1.560 -1.459 -0.890", "H -1.461 -0.495 0.606", "H -2.803 0.737 -2.572", "H -2.682 2.015 -0.543", "H -4.111 0.096 -0.669", "H 1.932 -1.425 -1.189", "H 1.571 -0.823 2.349", "H 3.165 -1.112 2.025", "H -0.252 -0.382 3.047", "H 0.419 0.551 1.953"], "saddle 4": ["O -0.520 -1.297 1.052", "Si 0.486 -1.500 -0.290", "O 2.073 -1.991 -0.084", "O -0.063 -1.164 -1.846", "C 1.178 0.464 -0.040", "Si 1.108 2.285 0.446", "F -0.044 -3.147 -0.439", "O -1.231 1.070 -1.019", "O -2.665 0.421 1.021", "H -1.930 -0.201 1.241", "H -0.948 -2.128 1.313", "H -0.431 -1.942 -2.293", "H 1.618 0.130 0.916", "H 1.987 0.460 -0.790", "H 2.400 2.675 1.067", "H 0.024 2.531 1.432", "H 0.881 3.162 -0.730", "H 2.176 -2.953 -0.147", "H -1.322 0.355 -1.685", "H -0.205 0.763 -0.544", "H -2.646 1.102 1.711", "H -1.926 0.905 -0.291"]}, "run_times": ["search by a learned potential (OrbMol-v2) plus a model of solvation, 3 runs (8 to 22 atoms): 36 to 1,582 s each on 16 vCPUs (AMD EPYC).", "convergence of saddles, with the descents to their ends, by B3LYP-D4 in C-PCM water, in PySCF, 8 runs (22 atoms): 355 to 614 s each on 8 vCPUs (AMD EPYC).", "relaxation of the lowest candidates by B3LYP-D4 in C-PCM water, in PySCF, 4 runs (22 atoms): 209 to 358 s each on 8 vCPUs (AMD EPYC).", "vibrations by B3LYP-D4 in C-PCM water, in PySCF, 8 runs (22 atoms): 347 to 548 s each on 16 vCPUs (AMD EPYC, Intel Xeon).", "def2-TZVPD single points in PySCF, in four functionals in SMD water, and in ωB97M-V also in C-PCM and a vacuum, 14 runs (2 to 22 atoms): 11 to 790 s each on 4 vCPUs (AMD EPYC, Intel Xeon).", "relaxation of the lowest candidates by B3LYP-D4 in C-PCM water, in PySCF, 5 runs (2 to 14 atoms): 12 to 429 s each on 4 vCPUs (AMD EPYC, Intel Xeon).", "vibrations by B3LYP-D4 in C-PCM water, in PySCF, 5 runs (2 to 14 atoms): 7 to 440 s each on 4 vCPUs (AMD EPYC, Intel Xeon).", "search by a learned potential (OrbMol-v2) plus a model of solvation, 3 runs (2 to 8 atoms): 11 to 142 s each on 4 vCPUs (AMD EPYC, Intel Xeon)."]}